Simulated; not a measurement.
{"material": "amorphous Si₆₈Zn₃₂ oxide", "family": "silicate glasses and oxynitrides", "design": {"base": "Si", "second": "Zn", "second_percent": 32, "third": null, "third_percent": 0, "fourth": null, "fourth_percent": 0, "nitrogen": 0}, "nominal_atomic_percent": {"O": 62.69, "Si": 25.37, "Zn": 11.94}, "method": "The learned potential PET-MAD-S 1.6 cooled 6 melts of about 100 atoms (starting temperature 3800 to 4400 K) at 84 to 96 K/ps, with its pressure corrected to DFT's, to 45% of their starting temperature, and then to 300 K in a few ps. r²SCAN+rVV10 then relaxed each glass's atoms and volume at 0 K. Springs kept the hot anions from pairing. So fast a quench leaves more disorder than a real glass has, and the composition may really crystallise or unmix. VASP then calculated the cells in r²SCAN+rVV10 at one k-point, without spin. A learned potential proposes how the ions follow a strain or a field, and directions in which it slides are pinned. That can leave one cell's modulus a fifth too high. The moduli are Voigt's averages, an upper bound. Neighbours are counted within 1.32 times the cation's usual distance to its three nearest anions, and their means are over the cations. The mean bond length averages each kind of bond's median. The formation energy is from the elements' crystals and molecules, with no correction. The electrons' responses are plain r²SCAN's. The spectrum is of independent electrons on a finer mesh, with the empty bands raised by HSE06's shift. Tauc's line is fitted where α is 30,000 to 200,000 per cm, and no gap is given where it ends well below the cells' lowest transitions. The index is at 633 nm, from ε∞ in a finite field, with that spectrum's dispersion.", "check_against_measurements": {"summary": "Against measurements on dense films and bulk glasses of oxides and oxynitrides, this method's mean error, and its root-mean-square error in a change, were: density 1% low and 5% (45 cases); Young's modulus 18% low and 21% (29 cases); index 1% high and 3% (34 cases); dielectric constant κ 3% low and 37% (76 cases); Tauc gap 13% low and 23% (31 cases, and 1 with no value). Over amorphous materials of all sorts, they were 1% high and 2% for 50 bond lengths, and 1% high and 13% for 53 coordination numbers. No formation energy or thermal conductivity was compared.", "properties": {"density": {"bar": "met", "least_change_taken_as_resolved": "12%"}, "Young's modulus": {"bar": "missed, with an error in a change of 21% (23% among films), against a bar of 11% and 64% for predicting no change", "least_change_taken_as_resolved": "26%"}, "refractive index": {"bar": "missed, with an error in a change of 4.1% among films, against a bar of 3.5% and 19% for predicting no change", "least_change_taken_as_resolved": "7%"}, "dielectric constant κ": {"bar": "missed, with an error in a change of 37% (45% among films), against a bar of 15% and 90% for predicting no change", "least_change_taken_as_resolved": "57%"}, "Tauc gap": {"bar": "missed, with an error in a change of 23%, against a bar of 9% and 39% for predicting no change", "least_change_taken_as_resolved": "26%"}, "mean bond length": {"bar": "missed, with an error in a change of 2.7% among films, against a bar of 2% and 22% for predicting no change", "least_change_taken_as_resolved": "4%"}, "mean coordination number": {"bar": "missed, with an error in a change of 13% (15% among films), against a bar of 10% and 69% for predicting no change", "least_change_taken_as_resolved": "17%"}}}, "density_g_per_cm3": {"mean": 2.963, "standard_error": 0.046, "cells": 6}, "youngs_modulus_gpa": {"mean": 62.047, "standard_error": 2.838, "cells": 6}, "refractive_index": {"mean": 1.568, "standard_error": 0.011, "cells": 4}, "static_dielectric_constant": {"mean": 5.621, "standard_error": 0.208, "cells": 4}, "tauc_gap_ev": {"mean": 4.734, "standard_error": 0.192, "cells": 4}, "mean_coordination": {"mean": 3.964, "standard_error": 0.025, "cells": 6}, "mean_bond_length_angstrom": {"mean": 1.73, "standard_error": 0.004, "cells": 6}, "formation_energy_ev_per_atom": {"mean": -2.61, "standard_error": 0.005, "cells": 6}, "neighbours": {"O": {"Si": {"number": 1.622, "median_distance_angstrom": 1.623}, "Zn": {"number": 0.738, "median_distance_angstrom": 1.967}}, "Si": {"O": {"number": 4.007, "median_distance_angstrom": 1.623}}, "Zn": {"O": {"number": 3.875, "median_distance_angstrom": 1.967}}}, "spectrum": {"note": "Near and below the gap it includes the defect states that so fast a quench leaves.", "photon_energy_ev": [3.7, 4.2, 4.7, 5.2, 5.7, 6.2, 6.7, 7.2, 7.7], "epsilon_2": [0.0, 0.0, 0.003, 0.038, 0.094, 0.199, 0.29, 0.441, 0.555]}, "notes_on_the_results": {"remarks": ["HSE06's highest filled and lowest empty levels at Γ, which may be a defect's, lie 5.07, 4.57, 4.84, 4.92 eV apart in the cells. It puts the six levels on each side of the gap 1.32 eV further apart, on average, than r²SCAN does.", "Tauc's line is fitted to the cells' mean r²SCAN spectrum of independent electrons, raised by that much, where α is 30,000 to 200,000 cm⁻¹. α first reaches 10,000 cm⁻¹ at 5.35 eV and 100,000 cm⁻¹ at 7.35 eV.", "The cells' own indices are 1.573, 1.535, 1.576, 1.587, and those cells' mean density is 2.963 g/cm³."]}, "run_times": ["melt and quench on the learned potential PET-MAD-S 1.6, 6 runs (99 to 102 atoms): 4,027 to 5,219 s each on 4 vCPUs (Intel Xeon).", "r²SCAN+rVV10 relaxation in VASP, 6 runs (99 to 102 atoms): 833 to 2,938 s each on 16 vCPUs (AMD EPYC).", "r²SCAN response to a field in VASP, 4 runs (99 to 102 atoms): 897 to 1,929 s each on 16 vCPUs (AMD EPYC, Intel Xeon).", "r²SCAN response to a field in VASP (again, by damped steps, as the Born charges had missed their sum rule) (99 atoms): 2,014 s on 16 vCPUs (AMD EPYC).", "r²SCAN+rVV10 force constants in VASP, 4 runs (99 to 102 atoms): 968 to 1,278 s each on 16 vCPUs (AMD EPYC).", "r²SCAN+rVV10 elastic constants in VASP, 6 runs (99 to 102 atoms): 1,545 to 2,628 s each on 16 vCPUs (AMD EPYC, Intel Xeon).", "HSE06 levels in VASP, 4 runs (99 to 102 atoms): 170 to 263 s each on 16 vCPUs (AMD EPYC, Intel Xeon).", "r²SCAN optical spectrum in VASP, 4 runs (99 to 102 atoms): 448 to 886 s each on 16 vCPUs (AMD EPYC, Intel Xeon)."]}